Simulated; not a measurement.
{"formula": "Y4PdIn", "space_group": "F-43m", "property": "magnetic ground state among collinear orders", "method": {"name": "r²SCAN", "program": "dft", "known_error": "On metals with no moment on V to Ni or in an f shell in our tests, it told rightly whether a magnet has a net moment or is an antiferromagnet in 4 of 7, gave moments to 7 of 18 that have no magnetic order, and made weak magnets' moments several times too large. Its competing phases and elements may have used any of our builds. Put on one zero, their energies agreed within 0.13 meV per atom in nine of ten, but about one magnetic run in fifty ended in another state."}, "notes": ["The moments are spins alone, and a site's is that within a sphere whose radius is about 0.4 of its atom's shortest bond.", "A label such as Y1 counts that element's sites, in the structure's order.", "The polarisation is averaged over about 0.1 eV."], "caution": "Some of these results are doubtful; see the notes after them.", "values": {"magnetic_order": "ferromagnetic", "kind_of_order_is_decided_in_this_method": false, "net_moment_μB_per_formula_unit": 0.6, "magnetisation_T": 0.043, "site_moments_μB": {"Y1": 0.04, "Y2": 0.12}, "spin_polarisation_at_fermi_level_percent": 26, "list_of_orders": [{"order": "parallel spins", "energy_meV_per_magnetic_atom": 0}, {"order": "no moments", "energy_meV_per_magnetic_atom": 5.1}]}, "structure": {"cell": {"a": 13.792}, "sites": [["Y", "16e", 0.1029, 0.1029, 0.1029], ["Y", "24f", 0.314, 0, 0], ["Y", "24g", 0.5601, 0.25, 0.25], ["Pd", "16e", 0.8941, 0.8941, 0.8941], ["In", "16e", 0.334, 0.334, 0.334]], "relaxed_in": "r²SCAN", "starting_structure": "a calculated one from the Alexandria database"}, "ground_state": {"method": "r²SCAN", "program": "dft", "energy_above_hull_meV_per_atom": 5}, "notes_on_the_results": {"notes": ["By their coarse meshes of k-points, the list's energies can be several meV off.", "The magnetic order is undecided, since the lowest states are too close to rank with confidence. One of them has no moments, and the values are for another. DFT often gives a metal weak moments that the real one lacks, so this one's may not be real.", "This is the lowest state found from 12 collinear starts. The list's distances and energies, per magnetic atom, are from rougher runs with fewer k-points, on the structure relaxed from parallel spins. With the two compared states relaxed and with the full k-points, the best other state lies 2.8 meV per magnetic atom higher. The atoms that count as magnetic here are 3/8 of the Y."]}}